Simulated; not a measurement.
{"property": "XPS core-level shifts at a defect", "host": "diamond", "formula": "C", "space_group": "Fd-3m", "defect": "Ge on a site of C next to O on a site of C", "symbol": "Ge_C–O_C(-2)", "charge": -2, "series": ["Core-level shifts of Ge in diamond", "Core-level shifts of O in diamond", "Core-level shifts of the host's atoms around a guest on a site of C next to O on a site of C in diamond"], "method": "Every value is calculated by DFT, and not measured, in the plane-wave PAW program VASP 6.6.1. The cell has 216 sites, on a lattice from r²SCAN in our DFT code, with one mean-value k-point, a cutoff of 410 eV, a finer grid for the density than usual and the PAW files C, Ge_d_GW and O. The start is the lowest state of this charge in an earlier search of many sites, shapes and spins, in r²SCAN and HSE06, and in further HSE06 relaxations that bettered it. Its relaxation is in the meta-GGA r²SCAN, as a closed shell. That state's bonds, charges and core levels are used to choose at most three atoms, within 5.5 Å of the defect. On that structure, r²SCAN, the screened hybrid HSE06 and the GGA PBEsol give each one's binding energy as the difference of two total energies (ΔSCF), without and with a whole core hole. Its electron leaves the cell, the valence electrons relax, and the atoms and the other core electrons are held. The hole has no spin, and there is no spin–orbit coupling. Such an energy holds a constant of the PAW file, so only its shift is given, from a reference in the same supercell. Our own code aligns each cell with the perfect one by its far atoms' core levels, and takes out the potential of a charged defect's images, as Kumagai and Oba's point charges (Phys. Rev. B 89, 195205) in the crystal's calculated static permittivity. The warm-ups start from neutral atoms' density, which in a charged cell draws a harmless warning from VASP's mixer (BRMIX).", "definitions": "A positive shift is to a higher binding energy. It's that between two peaks of one sample, with one Fermi level, in the limit of few defects. A defect that moves the Fermi level also moves all the peaks together, which isn't counted. A charged defect's own potential is counted, with no screening by free carriers or by a nearby defect of the other sign. The initial-state part is from the Kohn–Sham core level in the ground state, and the screening part is the rest, which is negative where the electrons screen the hole better than at the reference. The final state is the one that an SCF with a closed shell reached, and there are no satellites, widths or intensities. Few atoms lie beside a dilute defect, so a shift doesn't show that its peak could be seen. A small v is a vacancy.", "lab_check": "This method missed its lab check, whose mark was a mean miss of 25%. On 36 shifts of a host's atom with one or two known bonds changed, r²SCAN's mean miss was 0.63 eV, or 56% of the measured shifts' mean size (59% in HSE06 and 52% in PBEsol). Of the 34 that were measured at 0.3 eV or more, it gave 33 the right sign and 1 almost no shift, but it gave the smaller shift of Si–H in silicon the wrong sign. All are lines of O, C, Si, Ge or As, so no metal's line was checked, and none was measured at a lone defect in a bulk crystal. They are of the same bond at a surface, at an interface or in a film, where its strain, screening and charge differ. Our shift was too large in 13 of the 14 where our defect was charged (mostly O–H), and too small in 15 of the 22 where it was neutral. On 6 shifts between two forms of a guest, mostly in heavily doped or implanted samples, r²SCAN's mean miss was 2.55 eV (89%), with every sign right. Most of that miss is from two shifts in SiO₂ between forms of opposite charge, which it made about 2.5 times too large.", "known_error": "In our tests in r²SCAN, a cell about twice as large moved 35 shifts at 16 charged defects by a mean 0.02 eV (1.5% of their mean size) and at most 0.08, and 12 shifts at 6 neutral ones by a mean 0.04 eV (6%) and at most 0.15, at a deep defect in silicon. A cutoff of 600 eV with harder PAW files for the light elements moved 20 shifts by a mean 0.01 eV (0.7%). Like atoms' core levels in the perfect cells differ by up to 0.04 eV, and mostly by under 0.01, so a shift of under 0.1 eV means little. Searching 61 defects again, with three times the random moves, found a lower state at 7 of their 183 stable charges (4%).", "notes": ["The O has left its site for the middle of a C–C bond, and the other guest has moved towards the emptied site, so the pair's name fits poorly.", "With one k-point, atoms that should be alike beside a deep defect in silicon can differ in their places and shifts, and the most shifted of them is the one given. This host has shown the same error."], "lines": [{"line": "Ge 2p", "atom": "Ge1", "which": "the defect's own Ge", "neighbours_in_r²SCAN": "6 C at 1.92 to 2.12 Å and 1 O at 2.29 Å", "against": "the line of Ge_C(0) in the same crystal", "shift_eV": {"r²SCAN": -2.9, "HSE06": -2.88, "PBEsol": -2.91}, "agreement_between_methods": "The three methods agree on the sign. They span 0.03 eV, or 1% of their mean size.", "parts_in_r²SCAN_eV": {"initial_state": -3.0, "screening": 0.1}, "alignment_and_images_included_in_r²SCAN_eV": -1.26, "reference_sites_in_r²SCAN": [{"neighbours": "4 C at 1.77 Å"}]}, {"line": "O 1s", "atom": "O2", "which": "the defect's own O", "neighbours_in_r²SCAN": "2 C at 1.28 to 1.31 Å", "against": "the line of O_i(0) in the same crystal", "shift_eV": {"r²SCAN": -1.77, "HSE06": -1.8, "PBEsol": -1.77}, "agreement_between_methods": "The three methods agree on the sign. They span 0.03 eV, or 2% of their mean size.", "parts_in_r²SCAN_eV": {"initial_state": -1.64, "screening": -0.13}, "alignment_and_images_included_in_r²SCAN_eV": -1.26, "reference_sites_in_r²SCAN": [{"neighbours": "2 C at 1.27 Å"}]}, {"line": "C 1s", "atom": "C3", "which": "the C whose bonds the defect changes most, or one of several such, which is on or near a site of its own, 1.3 Å from the nearest part of the defect", "neighbours_in_r²SCAN": "1 O at 1.28 Å, 2 C at 1.46 Å and 1 Ge at 1.93 Å", "against": "the line of C in the perfect crystal", "shift_eV": {"r²SCAN": -2.93, "HSE06": -3.06, "PBEsol": -2.88}, "agreement_between_methods": "The three methods agree on the sign. They span 0.18 eV, or 6% of their mean size.", "parts_in_r²SCAN_eV": {"initial_state": -3.04, "screening": 0.11}, "alignment_and_images_included_in_r²SCAN_eV": -1.2, "reference_sites_in_r²SCAN": [{"neighbours": "4 C at 1.54 Å"}]}], "structure_in_r²SCAN": {"shape": "One Ge lies 0.57 Å from a 4-fold site of C, with 6 C at 1.92 to 2.12 Å and 1 O at 2.29 Å. One O lies 0.80 Å from a 4-fold site of C, with 2 C at 1.28 to 1.31 Å. Those two atoms are 2.29 Å apart. Of the host's other atoms, these have drawn apart: C–C from 1.54 to 2.31 Å.", "largest_force_eV_per_Å": 0.01, "triplet_above_the_closed_shell_at_this_structure_and_k_point_eV": 2.96, "nearest_and_most_shifted_atoms": {"columns": "atom, x, y and z (Å from the defect's middle), and initial-state shift (eV; C 1s, Ge 2p and O 1s) from its own site in the perfect crystal, or for one of the defect's own atoms from its reference", "rows": ["Ge1 0.797 -0.796 0.219 -3.00", "O2 -0.796 0.797 -0.218 -1.64", "C3 -0.462 0.462 0.974 -3.04", "C4 -1.693 1.693 -0.540 -0.89", "C5 2.065 -2.065 -0.456 -3.11", "C6 0.128 -2.095 1.523 -3.50", "C7 2.095 -0.128 1.523 -3.50", "C8 -2.524 0.695 -1.313 -1.55", "C9 -0.694 2.524 -1.313 -1.55", "C10 -0.675 -1.241 -1.235 -3.56", "C11 1.241 0.676 -1.235 -3.56", "C12 -1.547 -0.289 1.593 -1.99", "C13 0.289 1.548 1.593 -1.99", "C14 -1.537 -0.256 -2.104 -1.52", "C15 0.257 1.537 -2.104 -1.53", "C16 -2.447 2.447 0.540 -0.98"]}, "references": {"Ge_C(0)": "One Ge lies on a 4-fold site of C, with 4 C at 1.77 Å.", "O_i(0)": "One O lies 0.88 Å from a 4-fold site of C, with 2 C at 1.27 Å. Of the host's other atoms, these have drawn apart: C–C from 1.54 to 2.38 Å."}, "primitive_cell_Å": ["0.0000 1.7799 -1.7799", "-1.7799 -1.7799 0.0000", "0.0000 1.7799 1.7799"], "supercell_matrix": [[-3, 0, 3], [-3, 0, -3], [-3, -6, -3]], "nearest_image_Å": 10.7}, "run_times": ["r²SCAN relaxation in VASP, with core levels and a triplet's single point, 3 runs (216 to 217 atoms): 306 to 464 s each on 16 vCPUs (AMD EPYC).", "r²SCAN relaxation of the perfect cell in VASP, with core levels (216 atoms): 132 s on 16 vCPUs (AMD EPYC).", "r²SCAN single point in VASP, and its Bader charges in critic2 (216 atoms): 308 s on 16 vCPUs (AMD EPYC).", "r²SCAN single points without a core hole and with each, in VASP, from a semilocal warm-up, 4 runs (216 to 217 atoms): 161 to 384 s each on 16 vCPUs (AMD EPYC, Intel Xeon).", "HSE06 single point without a core hole, in VASP, from a semilocal warm-up, 4 runs (216 to 217 atoms): 305 to 600 s each on 16 vCPUs (AMD EPYC, Intel Xeon).", "HSE06 single point with a core hole, in VASP, from a semilocal warm-up, 6 runs (216 to 217 atoms): 253 to 380 s each on 16 vCPUs (AMD EPYC, Intel Xeon).", "PBEsol single points without a core hole and with each, in VASP, from a semilocal warm-up, 4 runs (216 to 217 atoms): 110 to 346 s each on 16 vCPUs (AMD EPYC, Intel Xeon).", "PBEsol single point without a core hole, in VASP, from a semilocal warm-up (216 atoms): 38 s on 16 vCPUs (Intel Xeon)."]}